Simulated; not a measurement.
{"formula": "Bi6CrO12", "space_group": "R-3", "property": "Bader charges", "method": {"name": "r²SCAN, with Bader's analysis of the density", "program": "our DFT code", "known_error": "In our tests on over 100 crystals, our DFT code's and VASP's mean charges of an element differed by 0.01 e in the median, and by about 0.3 e at most, in perchlorates, where our DFT code's match a calculation with all the electrons."}, "notes": ["Sites are numbered by element in the order of the structure's list, and are given only where an element's atoms differ by 0.05 e or more.", "A Bader charge is not an oxidation state: in a salt it's usually smaller, and in an alloy it also counts how the atoms share the space.", "Our own script averages the atoms' charges, and gives any maximum of the density on a bond between two like atoms of a non-metal or metalloid to those atoms.", "The values leave out spin–orbit coupling."], "structure": {"cell": {"a": 10.224, "c": 9.238}, "sites": [["Bi", "18f", 0.05, 0.244, 0.6621], ["Cr", "3a", 0, 0, 0], ["O", "18f", 0.0412, 0.2043, 0.3882], ["O", "18f", 0.0413, 0.1669, 0.8878]], "relaxed_in": "r²SCAN", "starting_structure": "a calculated one from the Alexandria database"}, "values": {"mean_charges_e": {"Bi": 1.97, "Cr": 2.25, "O": -1.17}, "charges_of_unlike_sites_e": {"O1": -1.25, "O2": -1.1}, "mean_basin_volumes_Å3": {"Bi": 18.2, "Cr": 6.3, "O": 13.6}}, "ground_state": {"method": "r²SCAN", "program": "our DFT code", "energy_above_hull_meV_per_atom": 141, "magnetic_order": "none"}, "notes_on_the_results": {"notes": ["The remaining notes are on the crystal's structure and ground state.", "At its size, the gap in r²SCAN is typically 20 to 40% too narrow, by our tests, and can be under half the real one."]}, "run_times": {"this_property": ["Our DFT code, r²SCAN single point with Bader charges (19 atoms, 160 k-points): 13 s on 16 vCPUs (AMD EPYC)."]}}